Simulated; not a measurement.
{"formula": "ZnCO3", "space_group": "R-3c", "property": "point defect", "of": {"defect": "Al on Zn's site"}, "method": {"name": "HSE06 supercell at one k-point, with the atoms held where r²SCAN left them after a search in PBEsol, and corrected for its size", "program": "VASP 6.6.1, with our DFT code for the band gap and the permittivities, and pydefect 0.10.1 for the correction", "known_error": "Twenty donors' levels were 0.13 eV from measured ones on average, but the eight deeper than 0.1 eV were 0.3 off and the worst 1.2."}, "notes": ["Charges from +1 to −1 were calculated, in a supercell of 110 atoms whose images lie 10.3 Å apart. There, at one mean-value k-point, away from Γ, VASP relaxed nine defect structures with PBEsol, and then, with r²SCAN, the best at each charge that the defect held. A relaxation stops, often at its first step in the second functional, once it is predicted to gain under 4 meV more in the first or 8 meV in the second, and that gain is counted. One that runs out of steps may have up to 50 meV left. The size correction (after Kumagai and Oba) uses a static permittivity of 8.9 to 10.1 by axis.", "Only the nearest neighbours are listed, so longer bonds may be left out.", "The remaining notes are on the crystal's structure and ground state.", "The gap in r²SCAN is typically 20 to 30% too narrow, by our tests."], "caution": "Some of these results are doubtful; see the notes after them.", "values": {"host_band_gap_eV": 5.83, "stable_charges": [1, 0], "further_charges_may_be_stable": true, "transition_levels": [{"charges": "+1/0", "above_valence_band_eV": null, "below_conduction_band_eV": null}]}, "structure": {"cell": {"a": 4.65, "c": 14.959}, "sites": [["Zn", "6b", 0, 0, 0], ["C", "6a", 0, 0, 0.25], ["O", "18e", 0.2763, 0, 0.25]], "relaxed_in": "r²SCAN", "starting_structure": "a measured one from the Crystallography Open Database"}, "ground_state": {"method": "r²SCAN", "program": "our DFT code", "energy_above_hull_meV_per_atom": 0, "magnetic_order": "none"}, "notes_on_the_results": {"notes": ["VASP then ran HSE06 on two of the defect's structures and on the perfect cell, with the atoms held. Those are the states that were stable in r²SCAN or might become so, and the hybrid hasn't tested any other charge. The valence-band top is the perfect cell's highest level, moved by r²SCAN's step from its k-point to the true top, and the gap of 5.8 eV is HSE06's by our DFT code.", "As the Fermi level rises through the gap, the defect's charge goes from +1 to 0. (+1/0) isn't settled: at a charge of 0, the study in r²SCAN, with self-interaction taken out, traps its electron, and the hybrid binds it less than that study does, and by under 0.6 eV if at all, on a structure from that study. It isn't known whether the defect can turn negative.", "Counting from the valence-band top, the study from r²SCAN's energies, in the same gap, has (+1/0) at 4.71 eV. That study's energy at a charge of 0 isn't plain r²SCAN's, whose self-interaction tends to spread a carrier. The trapped electron's energy is taken from its orbital, as calculated in the same structure without that carrier. Not all of that study's levels are settled.", "At a charge of +1, it has 6 O at 1.93 Å, where Zn had 6 O at 2.11 Å.", "With self-interaction taken out, the study in r²SCAN traps an electron 1.11 eV from the conduction-band bottom, at a charge of 0. Methods can differ by half an eV or more on such a carrier, even on one structure.", "At a charge of −1 the extra electrons spread widely from each of the search's usual starting structures that settled in PBEsol, whose conduction band lies too low. So three distorted starting structures were relaxed again at a k-point where that band lies 0.26 eV higher. None gave a settled structure with those electrons localised in the gap. A DX centre isn't ruled out.", "These further numbers aren't settled. A state at a charge of 0 isn't counted, since a carrier is bound less than in r²SCAN with its self-interaction taken out. If it is counted, then by HSE06's own states, at +1 and 0, (+1/0) lies 0.37 eV below the conduction-band bottom.", "No starting structure put a second electron into the first one's distortion, so a state with two may lie lower than any here, which would deepen its level or add one.", "HSE06 often makes so wide a gap too narrow, by a few tenths of an eV or, in the widest, by over 2 eV, so levels may lie further from one edge or both than is given, and one just inside the true gap may be missed.", "The remaining notes are on the crystal's structure and ground state.", "Learned potentials relaxed some other structures of this formula and put them higher, and DFT didn't calculate them, so one may still be lower."]}, "run_times": {"this_property": ["Our DFT code, r²SCAN single point (10 atoms, 100 k-points): 6 s on 4 vCPUs (AMD EPYC).", "Our DFT code, HSE06 single point with band energies (10 atoms, 4×4×4 k-mesh, bands at 2 k-points): 12 s on 16 vCPUs (AMD EPYC).", "Our DFT code, r²SCAN single point with band energies (10 atoms, 200 k-points, bands at 4 k-points): 6 s on 4 vCPUs (AMD EPYC).", "Our DFT code, r²SCAN DFPT Γ-point phonons, permittivity and Born charges with their ground state (10 atoms, 100 k-points, further k-points of its own for the field's response): 12 s on 16 vCPUs (AMD EPYC).", "pydefect, finite-size charge corrections, 12 runs: 2 to 4 s each on 4 vCPUs, summing to 26 s.", "Its runs, timed or not, include those on the perfect crystal, and the semilocal search for the defect's structures."]}}